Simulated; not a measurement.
{"formula": "La3BiCu2O8", "space_group": "P4mm", "property": "magnetic moments under pressure", "method": {"name": "r²SCAN, from cells of slightly less and more volume with the shape and atoms relaxed, at 0 K", "program": "dft", "known_error": "In our tests of r²SCAN on three strongly magnetic metals, the net moment's fall with pressure was within 12% of the measured one in two of them, but three times too small in YFe₂, and in 29 crystals whose d ln m/d ln V was 1 or more, another meta-GGA found no magnetic order in half, and typically differed by a factor of two in the rest."}, "notes": ["The values leave out spin–orbit coupling.", "The remaining notes are on the crystal's structure and ground state.", "r²SCAN binds monovalent Cu in oxides too weakly against divalent Cu and the metal, by about 0.1 eV for each Cu atom in our test against measurement. So it makes Cu₂O unstable against CuO and Cu, though the real one is stable.", "Without a U, r²SCAN can turn an insulating oxide or halide with moments into a metal.", "r²SCAN can give a metal moments that are too large, or that the real one lacks, and can choose the wrong order."], "structure": {"cell": {"a": 3.977, "c": 12.587}, "sites": [["La", "1a", 0, 0, 0], ["La", "1a", 0, 0, 0.2972], ["La", "1b", 0.5, 0.5, 0.5021], ["Bi", "1b", 0.5, 0.5, 0.7989], ["Cu", "1a", 0, 0, 0.6477], ["Cu", "1b", 0.5, 0.5, 0.1441], ["O", "2c", 0.5, 0, 0.141], ["O", "2c", 0.5, 0, 0.3955], ["O", "2c", 0.5, 0, 0.6426], ["O", "2c", 0.5, 0, 0.8927]], "relaxed_in": "r²SCAN", "starting_structure": "a calculated one, made by putting other elements into a structure from the Materials Project or the Crystallography Open Database and relaxing it with the learned potential PET-OMat"}, "values": {"log_moment_slope_with_log_volume": -0.26, "hydrostatic_bulk_modulus_GPa": 134}, "ground_state": {"method": "r²SCAN", "program": "dft", "energy_above_hull_meV_per_atom": 39, "magnetic_order": "antiferromagnetic"}, "notes_on_the_results": {"notes": ["With 2% less and more volume (steps of 0.02 in ln V), and the shape and atoms relaxed, in the same magnetic order, the pressure changes by +2.82 and −2.54 GPa, which is a bulk modulus of 134 GPa. Each 1% of volume changes a by 0.26% and c by 0.47%.", "The integral of the spin density's size, which is 0.09 μB per atom, changes by +0.44% when squeezed and by −0.62% when stretched, so d ln m/d ln V is −0.26."]}, "run_times": {"this_property": ["r²SCAN relaxation in a fixed cell, 6 runs (28 atoms, 256 k-points, spin-polarised): from 2.9 min (5 steps) to 3.8 min (6 steps) on 16 vCPUs (AMD EPYC), summing to 21 min."]}}